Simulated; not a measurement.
{"formula": "LaCmV2O8", "space_group": "I-4m2", "property": "refractive index and optical absorption", "method": {"name": "r²SCAN by independent particles, moved to HSE06's gap, without excitons, local fields, phonons or spin–orbit coupling", "program": "dft", "known_error": "We have no test on magnets, and in our tests on 54 other crystals with direct gaps over 1.2 eV, it missed the refractive index measured below the gap by 3% on average."}, "notes": ["Spin–orbit coupling, which is left out, narrows the band gap by an estimated 0.65 eV, and may move the onsets by as much.", "The onsets share the error of HSE06's gap. We have no test on such magnets, and in our tests on four magnetic dioxides of actinides HSE06 missed the measured gap by 0.3 eV on average.", "The remaining notes are on the crystal's structure and ground state.", "Nearly all the compounds of Cm from which the hull is built are copies of like elements' compounds, so a missing competing phase is likelier than usual.", "The gap in r²SCAN is typically 20 to 30% too narrow, by our tests.", "With spin–orbit coupling a gap in r²SCAN is usually too narrow, so it needn't be nearer the real one than the gap without.", "r²SCAN can choose the wrong magnetic order, or give one to a crystal that really has none."], "caution": "The crystal's structure or ground state is in some doubt; see the notes after the results.", "structure": {"cell": {"a": 7.382, "c": 6.481}, "sites": [["La", "2a", 0, 0, 0], ["Cm", "2c", 0, 0.5, 0.25], ["V", "2b", 0, 0, 0.5], ["V", "2d", 0, 0.5, 0.75], ["O", "8i", 0.1811, 0, 0.6652], ["O", "8i", 0.323, 0, 0.08]], "relaxed_in": "r²SCAN", "starting_structure": "a guess, made by putting other elements into another crystal's structure, with its cell estimated from like compounds, by learned potentials and a fit to DFT's volumes"}, "values": {"refractive_index_at_long_wavelengths": 2.02, "electronic_permittivity": 4.09, "refractive_index_at_589_nm": 2.07, "refractive_index_at_589_nm_by_polarisation": {"across c": 2.02, "along c": 2.18}, "birefringence_at_long_wavelengths": 0.15, "birefringence_at_589_nm": 0.161, "abbe_number": 30, "onset_of_direct_absorption_at_1_per_μm_eV": 4.59, "onset_above_band_gap_eV": 0.36, "onset_of_direct_absorption_at_10_per_μm_eV": 5.13, "direct_absorption_at_589_nm_per_μm": 0, "efficiency_of_an_ideal_solar_cell_0.5_μm_thick_by_direct_absorption_percent": 0.0}, "ground_state": {"method": "r²SCAN", "program": "dft", "energy_above_hull_meV_per_atom": 5, "magnetic_order": "ferromagnetic", "kind_of_order_is_decided_in_this_method": false}, "notes_on_the_results": {"notes": ["Every transition is moved up by 1.49 eV, which makes the least direct gap 4.23 eV, as in HSE06. That is also its band gap.", "The transition across r²SCAN's least direct gap, at Γ, is weak: its Kane energy 2|p|²/m is 0.21 eV, as a mean over polarisations (0.32 across c and 0.00 along c). That is summed over the 2 transitions within about 0.03 eV of the lowest. The first transition at that point whose mean Kane energy is 1 eV or more lies 1.17 eV higher.", "Direct absorption that is under 1 per μm, but can still matter in a thick piece, begins at the least direct gap of 4.23 eV.", "The polarisations' onsets lie close together: their spread, from where one reaches 1 per μm to where all do, is 0.07 eV.", "Up to 11 eV, the mean ε₂, smoothed by 0.1 eV, has peaks of 2.4 at 5.3 eV, 4.9 at 6.0 eV, 4.8 at 6.8 eV and 6.2 at 9.0 eV.", "In a magnet one shift for all transitions is crude, and those within an ion's own shell, which colour many such crystals, are missing. If p, d or f levels of Cm form a band edge, spin–orbit coupling mixes them, which can brighten a weak or forbidden transition, though not one that parity forbids. r²SCAN misplaces the f levels of La and Cm, so the transitions from or to them are unreliable.", "The remaining notes are on the crystal's structure and ground state.", "The magnetic order is undecided, since the lowest states are too close to rank with confidence.", "The gap depends on the order: in r²SCAN and on the same k-points, another state, with opposed spins and no net moment, has a gap that is 0.15 eV wider."]}, "run_times": {"this_property": ["HSE06 single point with band energies (12 atoms, 45 k-points, bands at 4 k-points, spin-polarised): 2.2 min on 16 vCPUs (Intel Xeon).", "r²SCAN single point with independent-particle optics, 2 runs (12 atoms, 256 k-points, spin-polarised): 1.7 min (1 k-point for the optics, 54 empty bands) and 11 min (72 empty bands, k·p interpolation between the k-points) on 4 vCPUs (Intel Xeon).", "Together these used 85 vCPU-minutes."]}}